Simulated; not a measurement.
{"formula": "LaMg3Bi3", "space_group": "R-3", "property": "point defect", "of": {"defect": "interstitial H"}, "method": {"name": "r²SCAN+rVV10 supercell at one k-point, searched from several starting structures in PBEsol, corrected for its size, and set against HSE06's band edges", "program": "VASP 6.6.1, with our DFT code for the band edges and the permittivity, and pydefect 0.10.1 for the correction", "known_error": "Hydrogen's levels were 0.07 eV from measured ones on average in eight semiconductors; formation energies were 0.5 eV off for Schottky and Frenkel pairs, nearly all in halides, and a like calculation of neutral oxygen vacancies was 0.8 eV off."}, "notes": ["Charges from +1 to −3 were calculated, in a supercell of 56 atoms whose images lie 12.2 Å apart. There, at one mean-value k-point, away from Γ, VASP relaxed 14 defect structures with PBEsol, and then, with r²SCAN+rVV10, the best at each charge that the defect held. A relaxation stops, often at its first step in the second functional, once it is predicted to gain under 4 meV more in the first or 8 meV in the second, and that gain is counted. One that runs out of steps may have up to 50 meV left. The size correction (after Kumagai and Oba) uses a static permittivity of 18 to 24 by axis.", "H₂ is taken as no richer than at 1000 K and 1 bar, and all else is at 0 K.", "Only its likeliest places were calculated, so a lower one may have been missed. Only the nearest neighbours are listed, so longer bonds may be left out.", "The remaining notes are on the crystal's structure and ground state.", "Without spin–orbit coupling, the gap in r²SCAN+rVV10 of a compound of Pb, Bi or Po can be far wider than the real one, as it is in PbTe and Bi₂Te₃.", "With spin–orbit coupling a gap in r²SCAN+rVV10 is usually too narrow, so it needn't be nearer the real one than the gap without."], "caution": "Some of these results are doubtful; see the notes after them.", "structure": {"cell": {"a": 8.25, "c": 22.95}, "sites": [["La", "6c", 0, 0, 0.1663], ["Mg", "18f", 0.0022, 0.3343, 0.6235], ["Bi", "18f", 0.0014, 0.3319, 0.42]], "relaxed_in": "r²SCAN+rVV10", "starting_structure": "a guess, made by putting other elements into another crystal's structure, and relaxing or resizing it with learned potentials"}, "values": {"host_band_gap_eV": 1.04, "stable_charges": [0, -1], "transition_levels": [{"charges": "0/-1", "above_valence_band_eV": 0.01, "below_conduction_band_eV": 1.03, "kind": "shallow acceptor"}], "formation_energy_with_fermi_level_at_valence_band_top_eV": {"+1": 1.53, "0": 1.51, "-1": 1.52, "-2": 2.81}, "formation_energy_with_fermi_level_in_mid_gap_eV": 1.0, "growth_for_these_energies": {"favours_the_defect": "most", "chemical_potentials_from_elements_at_0_K_eV": {"H": -0.71}, "in_equilibrium_with": ["H₂ gas at 1000 K and 1 bar"]}}, "ground_state": {"method": "r²SCAN+rVV10", "program": "our DFT code", "energy_above_hull_meV_per_atom": 0, "magnetic_order": "none"}, "notes_on_the_results": {"notes": ["Aligned by the mean electrostatic potential, HSE06's valence-band top lies 0.05 eV below r²SCAN+rVV10's, and its conduction-band bottom 0.05 eV above r²SCAN+rVV10's, whose gap is 0.95 eV with the supercell's settings. These values leave out spin–orbit coupling, which narrows the ground state's gap by 0.48 eV. Unless it is said below, a deep level stays put while those edges move, so its depth changes by that edge's shift.", "The level (0/−1) is shallow: no deeper state of its hole was found by a search that began in PBEsol, and a hydrogen-like model with a calculated band mass of 0.35 free-electron masses binds it by roughly 0.012 eV. No positive state was found to be stable in the gap (though the crossing (+1/−1) lies only 0.01 eV inside the valence band).", "At a charge of −1, it has 1 Mg at 2.02 Å and 2 La at 2.32 Å.", "At a charge of +1 it or the atoms near it can rearrange, but the best such structure that was found misses being stable by 0.02 eV where it comes nearest: it has 1 Bi at 1.93 Å and 1 Mg at 2.12 Å.", "Much of the conduction-band bottom lies on La, whose 4f levels r²SCAN+rVV10 misplaces, so the defect's levels are less sure than usual."]}, "run_times": {"this_property": ["Our DFT code, r²SCAN single point, 2 runs (14 atoms): 7 s (25 k-points) and 18 s (98 k-points) on 4 vCPUs (AMD EPYC).", "Our DFT code, r²SCAN single point with band energies, 2 runs (14 atoms, 25 k-points): 8 s (bands at 32 k-points) and 15 s (bands at 44 k-points) on 16 vCPUs (AMD EPYC).", "Our DFT code, r²SCAN single point with band energies (14 atoms, 25 k-points, bands at 15 k-points): 11 s on 4 vCPUs (AMD EPYC).", "Our DFT code, HSE06 single point with band energies (14 atoms, 50 k-points, bands at 1 k-point): 2.5 min on 16 vCPUs (AMD EPYC).", "Our DFT code, r²SCAN single point with band energies (14 atoms, 50 k-points, bands at 4 k-points): 26 s on 4 vCPUs (Intel Xeon).", "Our DFT code, r²SCAN DFPT Γ-point phonons, permittivity and Born charges with their ground state (14 atoms, 4×4×4 k-mesh, 6×6×6 k-mesh for the density and further k-points of its own for the field's response): 3.4 min on 16 vCPUs (AMD EPYC).", "pydefect, finite-size charge corrections, 15 runs: 2 to 3 s each on 4 vCPUs (Intel Xeon), summing to 33 s.", "Its runs, timed or not, include those on the perfect crystal, and any on an element, but not those behind its hull of competing phases."]}}